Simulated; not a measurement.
{"formula": "Y2Pd", "space_group": "Pnma", "property": "electric field gradients and quadrupole couplings", "method": {"name": "r²SCAN", "program": "our DFT code", "known_error": "In our tests on 74 crystals, 83 quadrupole couplings of various elements lay typically 10% from the measured ones, and within 25% four times in five, though small ones can be far off."}, "notes": ["The gradients are for atoms at rest. Vzz is the tensor's principal value of largest size. A coupling is the size of eQVzz/h, for the isotope's tabulated quadrupole moment Q (Stone, IAEA, INDC(NDS)-0833, 2021). A site's number counts its element's sites in the structure's order.", "The gradient at Pd is what is left of large parts that cancel. In our repeats of gradients over 0.3 × 10²¹ V/m² that passed our other checks, our DFT code's and VASP's sizes differed by over a quarter at 3 of 36 sites of Pd and 12 of 55 of Pt."], "caution": "Some of these results are doubtful; see the notes after them.", "values": {"sites": {"Y1": {"Vzz_1e21_V_per_m2": -1.59, "asymmetry": 0.88}, "Y2": {"Vzz_1e21_V_per_m2": -2.95, "asymmetry": 0.48}, "Pd": {"Vzz_1e21_V_per_m2": 7.7, "asymmetry": 0.53, "Vzz_axis": "at 14° to its shortest bond (to Y)", "isotope": "105Pd", "quadrupole_coupling_size_MHz": 123, "highest_NQR_line_MHz": 35.1}}}, "structure": {"cell": {"a": 7.106, "b": 4.921, "c": 8.758}, "sites": [["Y", "4c", 0.0147, 0.25, 0.1689], ["Y", "4c", 0.1428, 0.25, 0.5837], ["Pd", "4c", 0.2408, 0.25, 0.9079]], "relaxed_in": "r²SCAN", "starting_structure": "a calculated one from the Open Quantum Materials Database"}, "ground_state": {"method": "r²SCAN", "program": "our DFT code", "energy_above_hull_meV_per_atom": 5, "magnetic_order": "none"}, "notes_on_the_results": {"notes": ["By Löwdin's projections, Pd's d orbitals hold 9.26 electrons, and dxy + dx²−y² − (dxz + dyz)/2 − dz² is 0.00, with z along the axis of Vzz. These counts move charge from anions to cations, so they compare only between sites with like neighbours, and to about 0.03 electron. A positive imbalance makes Vzz more positive, but uneven p orbitals, which aren't counted, often outweigh it.", "At Y1 and Y2, a coarser mesh of k-points may change the gradient by up to a quarter, or by 0.04 × 10²¹ V/m² where it is small.", "Where the asymmetry is near 1, Vzz's sign and axis say little.", "The remaining notes are on the crystal's structure and ground state.", "Learned potentials relaxed some other structures of this formula and put them higher, and DFT didn't calculate them, so one may still be lower."]}, "run_times": {"this_property": ["Our DFT code, r²SCAN single point with electric field gradients (12 atoms, 630 k-points): 10 s on 16 vCPUs (AMD EPYC).", "Our DFT code, r²SCAN single point with electric field gradients (12 atoms, 280 k-points): 29 s on 4 vCPUs (AMD EPYC).", "Our DFT code, r²SCAN single point (12 atoms, 280 k-points): 47 s on 4 vCPUs (AMD EPYC).", "Together these used 7.7 vCPU-minutes."]}}